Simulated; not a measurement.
{"formula": "Zn4AsNI2", "space_group": "I-4", "property": "electric field gradients and quadrupole couplings", "method": {"name": "r²SCAN", "program": "dft", "known_error": "In our tests on 74 crystals, 83 quadrupole couplings of various elements lay typically 10% from the measured ones, and within 25% four times in five, though small ones can be far off."}, "notes": ["The gradients are for atoms at rest. Vzz is the tensor's principal value of largest size. A coupling is the size of eQVzz/h, for the isotope's tabulated quadrupole moment Q (Stone, IAEA, INDC(NDS)-0833, 2021). A site's number counts its element's sites in the structure's order.", "Spin–orbit coupling is left out, which can move the gradients at and beside I. In our tests it moved some heavy elements' by next to nothing, and Bi's in Bi₂Se₃ by over half.", "The remaining notes are on the crystal's structure and ground state.", "The gap in r²SCAN is typically 20 to 30% too narrow, by our tests.", "With spin–orbit coupling a gap in r²SCAN is usually too narrow, so it needn't be nearer the real one than the gap without."], "values": {"sites": {"Zn": {"Vzz_1e21_V_per_m2": -15.9, "asymmetry": 0.32, "isotope": "67Zn", "quadrupole_coupling_size_MHz": 46.8, "highest_NQR_line_MHz": 13.8}, "As": {"Vzz_1e21_V_per_m2": 2.07, "asymmetry": 0.0, "isotope": "75As", "quadrupole_coupling_size_MHz": 15.6, "highest_NQR_line_MHz": 7.78}, "N": {"Vzz_1e21_V_per_m2": 0.69, "asymmetry": 0.0, "isotope": "14N", "quadrupole_coupling_size_MHz": 0.342, "highest_NQR_line_MHz": 0.256}, "I1": {"Vzz_1e21_V_per_m2": -2.57, "asymmetry": 0.0, "Vzz_axis": "along c", "isotope": "127I", "quadrupole_coupling_size_MHz": 42.7, "highest_NQR_line_MHz": 12.8}, "I2": {"Vzz_1e21_V_per_m2": -21.8, "asymmetry": 0.0, "Vzz_axis": "along c", "isotope": "127I", "quadrupole_coupling_size_MHz": 362, "highest_NQR_line_MHz": 109}}}, "structure": {"cell": {"a": 5.863, "c": 10.86}, "sites": [["Zn", "8g", 0.131, 0.2829, 0.1379], ["As", "2a", 0, 0, 0], ["N", "2c", 0, 0.5, 0.25], ["I", "2b", 0, 0, 0.5], ["I", "2d", 0, 0.5, 0.75]], "relaxed_in": "r²SCAN", "starting_structure": "a calculated one from the Open Quantum Materials Database"}, "ground_state": {"method": "r²SCAN", "program": "dft", "energy_above_hull_meV_per_atom": 14, "magnetic_order": "none"}, "notes_on_the_results": {"notes": ["By Löwdin's projections, I1's p orbital along the axis of Vzz holds 1.88 electrons, and the two across it 1.86 each on average; I2's p orbital along the axis of Vzz holds 1.92 electrons, and the two across it 1.85 each on average. These counts move charge from anions to cations, so they compare only between sites with like neighbours, and to about 0.03 electron. In our tests an imbalance of under 0.2 electron followed the gradient poorly."]}, "run_times": {"this_property": ["r²SCAN single point with electric field gradients (8 atoms, 200 k-points): 24 s on 4 vCPUs (Intel Xeon).", "r²SCAN single point (8 atoms, 200 k-points): 31 s on 4 vCPUs (Intel Xeon).", "Together these used 3.7 vCPU-minutes."]}}